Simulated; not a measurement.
{"conductor": "Ru (hcp)", "boundary": "(11-24)[1-100] symmetric tilt boundary", "disorientation_deg": 76, "guest": "B", "series": ["The resistance that guests add to the (11-24)[1-100] symmetric tilt boundary of Ru (hcp)", "The resistance that B adds to conductors' grain boundaries"], "method": "Landauer transmission at zero bias between two semi-infinite perfect crystals, from plane-wave PAW DFT in our DFT code, in r²SCAN, PBEsol and LAK (the meta-GGA of Lebeda, Aschebrock and Kümmel), all on one structure. The junction's potential comes from a slab of 119 atoms, with about 15 Å or more of each crystal, k-points that span 38 Å or more, a Gaussian smearing of 0.1 eV and no search for lower electronic states. Each crystal's potential comes from a bulk run of its own. The plane waves fade out smoothly around 450 eV in r²SCAN, 360 eV in PBEsol and 570 eV in LAK. The conductance per area, G, is averaged over the electrons' energies at 300 K, with the atoms at rest, and is summed over 743 inequivalent k-points in r²SCAN, which the program refined. With G₁ and G₂ the perfect crystals' ballistic conductances, the specific resistance is 1/G − (1/G₁ + 1/G₂)/2, a formula that takes the arriving electrons' directions to be randomised. 1 fΩ m² is 10⁻¹⁵ Ω m². Those sizes and methods are of the cell with 3.1 guests per nm². The clean boundary has the same cutoffs, in its own repeat.", "structure_found_by": "The clean boundary is flat, ordered and at 0 K. 1,062 trials on interatomic potentials, ranked by the learned potential PET-MAD, proposed its forms. r²SCAN relaxed the best in a periodic bicrystal, whose boundaries are about 13 Å apart, and this is the lowest that ended soundly, or the simplest that ties with it. It was then set between two perfect crystals at r²SCAN's lattice, which were held at the offset of that bicrystal's grains, and r²SCAN relaxed the 20 Å between them again, in a slab with about 7 Å or more of each. At 1.55 guests per nm², a learned potential proposed the guest's sites, r²SCAN relaxed 4 of them, and the lowest sound one was taken. Each denser cell starts from that site in a smaller repeat, with no new search, so it needn't be the lowest form at its coverage, and whether it would form wasn't calculated. Every cell was relaxed as a bicrystal with guests at one of its two boundaries, whose grains could part and slide, and then between perfect crystals as the clean one was. The guests are an ordered array, and not a random one. The dilute guest had no moment over 0.1 μB, so no cell has spin.", "tests": "On 15 ordered grain boundaries in 11 conductors, 25 Å of each crystal in the slab changed the resistance by at most 0.5%. Relaxing a region about 10 Å thicker around each of those boundaries changed its resistance by at most 2%. As a second code, SIESTA with TBtrans repeated 200 of our smaller ordered boundaries in PBEsol, on the same structures and by the same formula. Of those, 95 had a guest, and 183 were drawn at random. It gave no result on 2 more. Our DFT code's whole resistance differed from SIESTA's by a median 1.3%, and by at most 20%. In seven null tests, in which the guest was the host's own atom in a shaken supercell, the resistance came within 1.5% of the clean boundary's, and our margin for a real change is twice that. Without the refined run, what the guests add in the main method moved by a median 0.2% of the clean boundary's resistance, and by at most 3%, in 51 cells of 19 cases. A null test at copper's coherent twin was then 3.6% off, so without that run the margin is 7% at a boundary that reflects under a tenth.", "lab_check": "We found no usable measurement of what a known amount of an impurity adds to a boundary's resistance. On elemental metals' clean boundaries this method missed its lab check, as in earlier studies, since real polycrystals resisted up to several times as much.", "the_dilute_site": {"about": "In r²SCAN, PBEsol and RPBE, on r²SCAN's structures, scaled to each method's lattice, at a fixed length and at 0 K. A negative energy favours the boundary over the guest's lowest site in the bulk. In 20 tests, twice the area moved such an energy by about 0.04 eV on average (3 to 6% of the mean size), and by 0.2 eV at most. The lab check above isn't of these energies.", "sort": "an added atom", "distance_from_the_boundary's_plane_A": 0.0, "segregation_energy_eV": {"r²SCAN": -2.31, "PBEsol": -2.52, "RPBE": -2.11}}, "by_coverage": [{"guests_per_nm2": 1.55, "guests'_spacing_along_their_rows_and_between_those_A": [8.3, 7.7], "doubts": ["Some of these results are doubtful; see the notes after them."], "results": {"r²SCAN": {"specific_resistance_fOhm_m2": 0.698, "conductance_per_fOhm_m2": 0.7904, "perfect_crystal's_ballistic_conductance_per_fOhm_m2": 1.76, "percent_of_channels_reflected": 55.1, "program's_estimate_of_the_k_sum's_error_in_the_conductance_percent": 0.9}, "PBEsol": {"specific_resistance_fOhm_m2": 0.699, "conductance_per_fOhm_m2": 0.7878, "perfect_crystal's_ballistic_conductance_per_fOhm_m2": 1.75, "percent_of_channels_reflected": 55.0, "program's_estimate_of_the_k_sum's_error_in_the_conductance_percent": 0.9}, "LAK": {"specific_resistance_fOhm_m2": 0.704, "conductance_per_fOhm_m2": 0.7875, "perfect_crystal's_ballistic_conductance_per_fOhm_m2": 1.77, "percent_of_channels_reflected": 55.5, "program's_estimate_of_the_k_sum's_error_in_the_conductance_percent": 0.9}}, "clean_boundary's_specific_resistance_fOhm_m2": {"r²SCAN": 0.743, "PBEsol": 0.741, "LAK": 0.749}, "added_resistance_fOhm_m2": {"r²SCAN": -0.045, "PBEsol": -0.043, "LAK": -0.045}, "added_as_percent_of_the_clean": {"r²SCAN": -6, "PBEsol": -6, "LAK": -6}, "agreement": "All 3 methods with a value have it lower the resistance, by 6%.", "in_r²SCAN": {"guest's_neighbours_within_1.25_times_its_shortest_bonds_A": {"Ru": [2.16, 2.16, 2.29, 2.3, 2.3, 2.36, 2.36, 2.63]}, "widening_over_the_clean_boundary_A": 0.05, "grains'_slide_from_the_start_A": 0.0, "largest_change_in_a_distance_under_3.5_A_from_the_start_A": 0.01, "guest's_Bader_charge_e": -0.15}, "notes_on_the_results": {"doubts": ["In r²SCAN and PBEsol and LAK this cell or the clean one lacks the second, refined self-consistent run, so their difference is less sure.", "In the transmission's longer slab r²SCAN leaves a force of 0.17 eV/Å on a relaxed atom."]}}, {"guests_per_nm2": 3.1, "guests'_spacing_along_their_rows_and_between_those_A": [4.7, 6.9], "doubts": ["Some of these results are doubtful; see the notes after them."], "results": {"r²SCAN": {"specific_resistance_fOhm_m2": 0.689, "conductance_per_fOhm_m2": 0.796, "perfect_crystal's_ballistic_conductance_per_fOhm_m2": 1.76, "percent_of_channels_reflected": 54.8, "program's_estimate_of_the_k_sum's_error_in_the_conductance_percent": 0.9}, "PBEsol": {"specific_resistance_fOhm_m2": 0.687, "conductance_per_fOhm_m2": 0.7948, "perfect_crystal's_ballistic_conductance_per_fOhm_m2": 1.75, "percent_of_channels_reflected": 54.6, "program's_estimate_of_the_k_sum's_error_in_the_conductance_percent": 0.9}, "LAK": {"specific_resistance_fOhm_m2": 0.698, "conductance_per_fOhm_m2": 0.7912, "perfect_crystal's_ballistic_conductance_per_fOhm_m2": 1.77, "percent_of_channels_reflected": 55.2, "program's_estimate_of_the_k_sum's_error_in_the_conductance_percent": 0.9}}, "clean_boundary's_specific_resistance_fOhm_m2": {"r²SCAN": 0.743, "PBEsol": 0.741, "LAK": 0.749}, "added_resistance_fOhm_m2": {"r²SCAN": -0.054, "PBEsol": -0.054, "LAK": -0.051}, "added_as_percent_of_the_clean": {"r²SCAN": -7, "PBEsol": -7, "LAK": -7}, "agreement": "All 3 methods with a value have it lower the resistance, by 7%.", "in_r²SCAN": {"guest's_neighbours_within_1.25_times_its_shortest_bonds_A": {"Ru": [2.16, 2.16, 2.3, 2.3, 2.3, 2.37, 2.37, 2.63]}, "widening_over_the_clean_boundary_A": 0.1, "grains'_slide_from_the_start_A": 0.01, "largest_change_in_a_distance_under_3.5_A_from_the_start_A": 0.06, "guest's_Bader_charge_e": -0.16}, "notes_on_the_results": {"doubts": ["In r²SCAN and PBEsol and LAK this cell or the clean one lacks the second, refined self-consistent run, so their difference is less sure.", "In the transmission's longer slab r²SCAN leaves a force of 0.18 eV/Å on a relaxed atom."]}}], "the_boundary": {"about": "In r²SCAN, for the clean boundary in the periodic bicrystal. A bond joins atoms within 3.24 Å. An atom is disturbed if its neighbours lie, as a root mean square, over a tenth of the shortest bond from their places in either grain.", "lattice_constants_A": [2.704, 2.704, 4.262], "energy_J_m2": 1.985, "excess_volume_A3_per_A2": 0.33, "repeat's_area_A2": 32.3, "the_boundary's_plane_is": "a mirror", "disturbed_atoms_per_nm2": 31.0, "net_bonds_missing_per_nm2": 18.6, "shortest_distances_A": {"bicrystal": {"Ru–Ru": 2.32}, "bulk": {"Ru–Ru": 2.64}}}, "structure_at_3.1_guests_per_nm2": {"guest's_place_among_the_atoms_between_counted_from_0": 24, "repeat_in_the_plane_A": [[4.6836, 0.0, 0.0], [0.0, 6.8859, 0.0]], "lower_crystal": {"fills_the_heights_below_A": 3.092, "vectors_A": [[4.6836, 0.0, 0.0], [0.0, 6.8859, 0.0], [-2.3418, 1.0619, 0.8369]], "atoms_A": [["Ru", 2.731, 2.254, 6.858], ["Ru", 4.292, 0.935, 8.532]]}, "atoms_between_A": [["Ru", 4.289, 1.431, 3.522], ["Ru", 2.733, 4.874, 3.522], ["Ru", 1.95, 2.502, 4.345], ["Ru", 0.387, 5.943, 4.347], ["Ru", 4.292, 3.565, 5.185], ["Ru", 2.731, 0.124, 5.185], ["Ru", 1.953, 4.628, 6.016], ["Ru", 0.387, 1.181, 6.012], ["Ru", 2.734, 2.232, 6.861], ["Ru", 4.288, 5.673, 6.87], ["Ru", 0.384, 3.302, 7.691], ["Ru", 1.959, 6.748, 7.695], ["Ru", 4.291, 0.913, 8.534], ["Ru", 2.729, 4.363, 8.55], ["Ru", 1.929, 1.99, 9.31], ["Ru", 0.417, 5.41, 9.335], ["Ru", 2.692, 6.481, 10.248], ["Ru", 4.321, 3.03, 10.257], ["Ru", 0.405, 0.676, 11.072], ["Ru", 1.926, 4.14, 11.115], ["Ru", 2.715, 1.73, 11.732], ["Ru", 4.274, 5.138, 11.741], ["Ru", 1.982, 6.174, 12.93], ["Ru", 0.393, 2.705, 12.93], ["B", 4.049, 0.285, 12.93], ["Ru", 4.275, 5.138, 14.118], ["Ru", 2.716, 1.729, 14.127], ["Ru", 1.927, 4.14, 14.744], ["Ru", 0.406, 0.676, 14.787], ["Ru", 4.322, 3.03, 15.602], ["Ru", 2.693, 6.481, 15.612], ["Ru", 0.418, 5.41, 16.525], ["Ru", 1.93, 1.99, 16.55], ["Ru", 2.731, 4.363, 17.309], ["Ru", 4.293, 0.913, 17.325], ["Ru", 1.961, 6.747, 18.165], ["Ru", 0.385, 3.302, 18.169], ["Ru", 4.29, 5.672, 18.989], ["Ru", 2.736, 2.231, 18.999], ["Ru", 0.389, 1.181, 19.847], ["Ru", 1.955, 4.627, 19.843], ["Ru", 2.734, 0.123, 20.674], ["Ru", 4.294, 3.564, 20.674], ["Ru", 0.39, 5.942, 21.512], ["Ru", 1.952, 2.501, 21.515], ["Ru", 2.736, 4.873, 22.337], ["Ru", 4.292, 1.43, 22.338]], "upper_crystal": {"fills_the_heights_above_A": 22.767, "vectors_A": [[-4.6836, 0.0, 0.0], [0.0, -6.8859, 0.0], [2.3418, -1.0619, 0.8369]], "atoms_A": [["Ru", 4.294, 0.934, 17.328], ["Ru", 2.733, 2.253, 19.001]]}}, "run_times": ["r²SCAN relaxation between two leads, in our DFT code (78 atoms): 11 s on one H200.", "r²SCAN relaxation of a bicrystal and its third vector, in our DFT code (121 atoms): 24 s on one H100.", "r²SCAN relaxation of a bicrystal and its third vector, in our DFT code (120 atoms): 37 s on 32 vCPUs (AMD EPYC).", "r²SCAN relaxation between two leads, in our DFT code, 2 runs (79 to 157 atoms): 14 to 25 s each on one H100.", "r²SCAN transmission in our DFT code, 2 runs (119 to 237 atoms): 137 to 372 s each on one H100.", "PBEsol transmission in our DFT code, 2 runs (119 to 237 atoms): 123 to 296 s each on one H100.", "LAK transmission in our DFT code, 2 runs (119 to 237 atoms): 155 to 439 s each on one H100.", "r²SCAN transmission in our DFT code (118 atoms): 574 s on 32 vCPUs (AMD EPYC).", "PBEsol transmission in our DFT code (118 atoms): 804 s on 32 vCPUs (AMD EPYC 9755).", "LAK transmission in our DFT code (118 atoms): 1,221 s on 32 vCPUs (Intel Xeon).", "r²SCAN relaxation of a bicrystal and its third vector, in our DFT code, 2 runs (60 to 61 atoms): 25 to 94 s each on 16 vCPUs (AMD EPYC, Intel Xeon)."]}